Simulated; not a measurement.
{"formula": "La2RhPt3As4", "space_group": "P-4m2", "property": "Bader charges", "method": {"name": "r²SCAN, with Bader's analysis of the density", "program": "our DFT code", "known_error": "In our tests on over 100 crystals, our DFT code's and VASP's mean charges of an element differed by 0.01 e in the median, and by about 0.3 e at most, in perchlorates, where our DFT code's match a calculation with all the electrons."}, "notes": ["Sites are numbered by element in the order of the structure's list, and are given only where an element's atoms differ by 0.05 e or more.", "A Bader charge is not an oxidation state: in a salt it's usually smaller, and in an alloy it also counts how the atoms share the space.", "Our own script averages the atoms' charges, and gives any maximum of the density on a bond between two like atoms of a non-metal or metalloid to those atoms.", "Electrons between the atoms, as in an electride, count as an atom's unless the density has a maximum there.", "The values leave out spin–orbit coupling."], "structure": {"cell": {"a": 4.444, "c": 9.882}, "sites": [["La", "2g", 0, 0.5, 0.2479], ["Rh", "1a", 0, 0, 0], ["Pt", "1b", 0.5, 0.5, 0], ["Pt", "2g", 0, 0.5, 0.6189], ["As", "1c", 0.5, 0.5, 0.5], ["As", "1d", 0, 0, 0.5], ["As", "2g", 0, 0.5, 0.871]], "relaxed_in": "r²SCAN", "starting_structure": "a calculated one from the Alexandria database"}, "values": {"mean_charges_e": {"La": 1.66, "Rh": -0.42, "Pt": -0.8, "As": -0.12}, "charges_of_unlike_sites_e": {"Pt1": -0.73, "Pt2": -0.84, "As1": -0.04, "As2": -0.04, "As3": -0.21}, "mean_basin_volumes_Å3": {"La": 21.1, "Rh": 18.8, "Pt": 21.4, "As": 17.5}}, "ground_state": {"method": "r²SCAN", "program": "our DFT code", "energy_above_hull_meV_per_atom": 79, "magnetic_order": "none"}, "run_times": {"this_property": ["Our DFT code, r²SCAN single point with Bader charges (10 atoms, 486 k-points): 63 s on 4 vCPUs (AMD EPYC)."]}}